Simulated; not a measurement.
{"formula": "Na2FeInO4", "space_group": "P2/m", "property": "magnetocrystalline anisotropy and orbital moments", "method": {"name": "r²SCAN with spin–orbit coupling, in the projected form, by second variation", "program": "dft", "known_error": "On insulators with first-row d³ or high-spin d⁵ ions in our tests, it missed the measured anisotropy by up to 0.35 meV per magnetic atom. On eight of those in the DFT code, second variation missed by up to 0.13 meV, which was half of that crystal's measured value, and gave the wrong sign for one with a tiny anisotropy. r²SCAN has no unique form for spins that can tilt. On 60 random magnets with small cells, in the DFT code but with older PAW data and coarser k-meshes, the spin–orbit part in its multicollinear form, which we trust less, differed from the projected form's by a median of 21%, and had the other sign for 6. In the projected form, second variation came within 10% of self-consistent runs for 56 of the 58 of those that had both."}, "notes": ["The anisotropy is for 0 K, and includes the dipolar energy. We haven't tested the orbital moments against measurements.", "An element's sites are numbered as they come in the structure.", "The remaining notes are on the crystal's structure and ground state.", "In our tests on oxides, the gap in r²SCAN with a U missed measured ones by 0.5 eV on average, and was about as often too wide as too narrow.", "r²SCAN+U can choose the wrong magnetic order, or give one to a crystal that really has none."], "caution": "Some of these results are doubtful; see the notes after them.", "values": {"anisotropy_constant_MJ_per_m3": 0.17, "anisotropy_energy_meV_per_magnetic_atom": 0.098, "easy_axis": "b", "hard_axis": "[0.45 0 1]", "direction_is_clear_of_the_known_error": false, "orbital_moments_μB": {"spins along b": {"Fe": 0.016, "O1": 0.001}, "spins along [1 0 −0.13]": {"Fe": 0.017, "O1": 0.002}}}, "structure": {"cell": {"a": 5.449, "b": 3.137, "c": 5.69, "beta": 108.66}, "sites": [["Na", "1a", 0, 0, 0], ["Na", "1e", 0.5, 0.5, 0], ["Fe", "1f", 0, 0.5, 0.5], ["In", "1g", 0.5, 0, 0.5], ["O", "2m", 0.2227, 0, 0.7061], ["O", "2n", 0.2488, 0.5, 0.2898]], "relaxed_in": "r²SCAN+U (U = 2.5 eV on Fe)", "starting_structure": "a calculated one from the Alexandria database"}, "ground_state": {"method": "r²SCAN+U", "program": "dft", "energy_above_hull_meV_per_atom": 26, "magnetic_order": "antiferromagnetic"}, "notes_on_the_results": {"notes": ["In the calculated order, spins are parallel out to 3.14 Å, and opposed in all of the Fe–Fe pairs at 5.45 Å and in all at 5.69 Å. The real crystal's pattern can be another.", "Spin–orbit coupling is added to the collinear state by second variation. In r²SCAN the spin moments within atomic spheres are Fe ±3.97, O1 ±0.23, O2 ±0.11 μB. This calculation leaves out the U, so its moments and gap differ from the ground state's. Without spin–orbit coupling, and on a rough k-mesh, the gap is about 1.4 eV.", "The easiest direction comes out as b. Spins along [1 0 −0.13] cost 0.098 meV per magnetic atom more, and along [0.45 0 1], the hardest, 0.128. The barrier between the first two is K = 0.171 MJ/m³. In our tests on insulators semilocal functionals have missed by as much as this K, so which direction is easiest is in some doubt.", "In meV per magnetic atom, the energy along [1 0 −0.13] less that along b is made of −0.056 from spin–orbit coupling in second variation and +0.154 from the dipolar fields between the atoms (without a sample's shape). Half the change in each element's spin–orbit energy is Na +0.000, Fe −0.028, In −0.024, O −0.002. That splits what two elements cause together equally between them, and would add up to the first part if second order were exact.", "Orbital moments are means over a site's atoms, projected on orthogonalised (Löwdin) atomic orbitals, in second variation, and positive where parallel to the atom's spin.", "The dipolar part is summed over the spin density of the run without spin–orbit coupling. It leaves out each atom's field on itself, taking an atom to be all the points that lie nearest to it. With touching spheres as the atoms, it would be +0.153 meV per magnetic atom, in place of +0.154.", "In its projected form, r²SCAN sees the spin density only along the direction that is being tested, so a tilt of the spins away from that direction has no exchange field.", "The finest k-mesh has 560 points, with a smearing of 0.05 eV. The directions are compared by their free energies at that smearing. The PAW data and the cutoff, of 594 eV, are the defaults of the DFT code.", "The remaining notes are on the crystal's structure and ground state.", "In rougher runs, whose k-points may differ, another magnetic order lies only 3.0 meV per Fe above the one that is given, and has a gap in r²SCAN+U that is about 0.4 eV wider."]}, "run_times": {"this_property": ["r²SCAN single point (16 atoms, 70 k-points, spin-polarised): 12 s on 4 vCPUs (Intel Xeon).", "NumPy and SciPy, dipolar sum over the spin density: 5 s on 4 vCPUs (Intel Xeon).", "r²SCAN single point with force-theorem magnetic anisotropy, continued from the converged state, 2 runs (16 atoms, 70 k-points, spin-polarised): 43 s and 2.6 min (560-point k-mesh for the non-self-consistent bands) on 4 vCPUs (Intel Xeon).", "Together these used 14 vCPU-minutes."]}}